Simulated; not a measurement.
{"formula": "MgGaAlTe3Se", "space_group": "P1", "property": "Raman spectrum", "method": {"name": "harmonic modes at Γ, from force constants by displacements in r²SCAN+rVV10, and Born charges and Raman tensors by perturbation theory in r²SCAN, with Placzek's formula for a powder's areas at 532 nm and 300 K, off resonance", "program": "The DFT code, with our own scripts for the modes, their symmetries and their areas", "known_error": "In our tests on 40 insulators, half of 110 measured Raman lines were met within 1.4%, and nine in ten within 7%; the line of largest area was the one that is measured strongest in 8 of 10 crystals (whose spectra we took from memory), and no efficiency was set against a measured one."}, "notes": ["Strongest means of largest area. Widths aren't calculated, and a narrow line may stand taller.", "Only a few kinds of bond are examined in naming a mode's motion, so it may also stretch others.", "Stability away from Γ wasn't calculated.", "The values leave out spin–orbit coupling.", "The remaining notes are on the crystal's structure and ground state.", "The gap in r²SCAN+rVV10 is typically 20 to 30% too narrow, by our tests.", "With spin–orbit coupling a gap in r²SCAN+rVV10 is usually too narrow, so it needn't be nearer the real one than the gap without."], "caution": "Some of these results are doubtful; see the notes after them.", "structure": {"cell": {"a": 6.045, "b": 6.12, "c": 7.111, "alpha": 115.19, "beta": 113.92, "gamma": 90.94}, "sites": [["Mg", "1a", 0, 0, 0], ["Ga", "1a", 0.4735, 0.4727, 0.9912], ["Al", "1a", 0.2389, 0.712, 0.4775], ["Te", "1a", 0.0914, 0.5681, 0.7147], ["Te", "1a", 0.5966, 0.1132, 0.7126], ["Te", "1a", 0.8517, 0.858, 0.2654], ["Se", "1a", 0.377, 0.3757, 0.2534]], "relaxed_in": "r²SCAN+rVV10", "starting_structure": "a calculated one from the Open Quantum Materials Database"}, "values": {"lines_allowed_by_symmetry": 18, "strongest_line_cm-1": 102, "strongest_line_percent_of_area": 31, "strongest_line_efficiency_1e-9_per_cm_per_sr": 2600, "total_efficiency_1e-9_per_cm_per_sr": 8500, "lines": [{"frequency_cm-1": 61, "symmetry": "A", "area_percent_of_strongest": 37, "kinetic_energy_and_motion": "Te 77%"}, {"frequency_cm-1": 68, "symmetry": "A", "area_percent_of_strongest": 32, "kinetic_energy_and_motion": "Te 67%, Se 20%"}, {"frequency_cm-1": 83, "symmetry": "A", "area_percent_of_strongest": 12, "kinetic_energy_and_motion": "Te 63%, Ga 20%"}, {"frequency_cm-1": 88, "symmetry": "A", "area_percent_of_strongest": 15, "kinetic_energy_and_motion": "Te 69%, Ga 16%"}, {"frequency_cm-1": 93, "symmetry": "A", "area_percent_of_strongest": 9, "kinetic_energy_and_motion": "Te 52%, Se 22%, Ga 17%"}, {"frequency_cm-1": 102, "symmetry": "A", "area_percent_of_strongest": 100, "kinetic_energy_and_motion": "Te 87%"}, {"frequency_cm-1": 113, "symmetry": "A", "area_percent_of_strongest": 55, "kinetic_energy_and_motion": "Se 56%, Te 39%"}, {"frequency_cm-1": 141, "symmetry": "A", "area_percent_of_strongest": 35, "kinetic_energy_and_motion": "Te 63%, Se 32%"}, {"frequency_cm-1": 159, "symmetry": "A", "area_percent_of_strongest": 10, "kinetic_energy_and_motion": "Te 64%, Se 30%"}, {"frequency_cm-1": 201, "symmetry": "A", "area_percent_of_strongest": 3, "kinetic_energy_and_motion": "Ga 66%, Te 32%"}, {"frequency_cm-1": 204, "symmetry": "A", "area_percent_of_strongest": 3, "kinetic_energy_and_motion": "Ga 63%, Te 31%"}, {"frequency_cm-1": 224, "symmetry": "A", "area_percent_of_strongest": 2, "kinetic_energy_and_motion": "Ga 50%, Se 35%; stretches Ga–Se"}, {"frequency_cm-1": 238, "symmetry": "A", "area_percent_of_strongest": 2, "kinetic_energy_and_motion": "Mg 80%"}, {"frequency_cm-1": 245, "symmetry": "A", "area_percent_of_strongest": 2, "kinetic_energy_and_motion": "Mg 80%"}, {"frequency_cm-1": 268, "symmetry": "A", "area_percent_of_strongest": 2, "kinetic_energy_and_motion": "Mg 64%, Al 16%"}, {"frequency_cm-1": 290, "symmetry": "A", "area_percent_of_strongest": "<1", "kinetic_energy_and_motion": "Al 66%, Mg 22%"}, {"frequency_cm-1": 323, "symmetry": "A", "area_percent_of_strongest": "<1", "kinetic_energy_and_motion": "Al 88%"}, {"frequency_cm-1": 341, "symmetry": "A", "area_percent_of_strongest": 3, "kinetic_energy_and_motion": "Al 84%; stretches Al–Se"}], "optical_modes_by_where_symmetry_allows_them": {"Raman and infrared": "18A"}, "mean_electronic_permittivity": 6.72}, "ground_state": {"method": "r²SCAN+rVV10", "program": "dft", "energy_above_hull_meV_per_atom": 27, "magnetic_order": "none"}, "notes_on_the_results": {"notes": ["In the vibration at 102 cm⁻¹, with the largest move of an atom taken as 0.1 Å, the first-order changes of length include +0.01 to +0.02 Å for Ga–Te (2.62 Å long), +0.01 to +0.03 Å for Al–Te (2.62 to 2.63 Å long) and +0.01 to +0.04 Å for Mg–Te (2.79 to 2.80 Å long).", "For the three strongest lines, the sites with at least 15% of the kinetic energy are: Te1 (44%) and Te2 (42%) in the A line at 102 cm⁻¹; Se (56%) and Te3 (29%) in the A line at 113 cm⁻¹; Te2 (34%), Te1 (27%) and Te3 (16%) in the A line at 61 cm⁻¹. An element's sites are numbered in the structure's order.", "With a least direct gap of only 2.16 eV in r²SCAN+rVV10, the Raman strengths are rough, and in our test a gap of 1.2 eV gave ZnO the wrong strongest line. They grow fast as a gap narrows, so any error in the gap shows in them, and a laser of 2.33 eV that is near the real gap, or above it, gives other strengths, by resonance.", "Polar modes are given at their transverse frequencies, with only the Raman area that is scattered within about 15 cm⁻¹ of those. Their longitudinal and oblique waves scatter at other frequencies, up to 357 cm⁻¹, and are left out of the lines, the total and the shares."]}, "run_times": {"this_property": ["r²SCAN+rVV10 finite-difference Γ-point phonons with their ground state (7 atoms, 96 k-points): 75 s on 16 vCPUs (AMD EPYC).", "r²SCAN DFPT permittivity and Born charges with their ground state (7 atoms, 96 k-points, further k-points of its own for the field's response): 50 s on 16 vCPUs (AMD EPYC).", "r²SCAN DFPT Raman tensors and χ⁽²⁾ with their ground state (7 atoms, 4×4×4 k-mesh, 180-point k-mesh for the density and further k-points of its own for the field's response): 11 min on 16 vCPUs (Intel Xeon).", "Together these used 3.4 vCPU-hours."]}}